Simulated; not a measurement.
{"formula": "HfNiP", "space_group": "P-6m2", "property": "electric field gradients and quadrupole couplings", "method": {"name": "r²SCAN", "program": "our DFT code", "known_error": "In our tests on 74 crystals, 83 quadrupole couplings of various elements lay typically 10% from the measured ones, and within 25% four times in five, though small ones can be far off."}, "notes": ["The gradients are for atoms at rest. Vzz is the tensor's principal value of largest size. A coupling is the size of eQVzz/h, for the isotope's tabulated quadrupole moment Q (Stone, IAEA, INDC(NDS)-0833, 2021).", "Spin–orbit coupling is left out, which can move the gradients at and beside Hf. In our tests it moved some heavy elements' by next to nothing, and Bi's in Bi₂Se₃ by over half.", "The gradient at Ni is less sure than the known error says. In our repeats of gradients over 0.3 × 10²¹ V/m² that passed our other checks, our DFT code's and VASP's sizes differed by over a quarter at 17 of 48 sites of Ni and 12 of 44 of Ir, against 4% of all others."], "caution": "Some of these results are doubtful; see the notes after them.", "values": {"sites": {"Hf": {"Vzz_1e21_V_per_m2": 2.27, "asymmetry": 0.0, "Vzz_axis": "along c", "isotope": "177Hf", "quadrupole_coupling_size_MHz": 185, "highest_NQR_line_MHz": 39.6}, "Ni": {"Vzz_1e21_V_per_m2": -0.96, "asymmetry": 0.0, "isotope": "61Ni", "quadrupole_coupling_size_MHz": 3.76, "highest_NQR_line_MHz": 1.88}, "P": {"Vzz_1e21_V_per_m2": 0.51, "asymmetry": 0.0}}}, "structure": {"cell": {"a": 3.723, "c": 3.583}, "sites": [["Hf", "1a", 0, 0, 0], ["Ni", "1d", "1/3", "2/3", 0.5], ["P", "1f", "2/3", "1/3", 0.5]], "relaxed_in": "r²SCAN", "starting_structure": "a calculated one from the Alexandria database"}, "ground_state": {"method": "r²SCAN", "program": "our DFT code", "energy_above_hull_meV_per_atom": 0, "magnetic_order": "none"}, "notes_on_the_results": {"notes": ["At Ni and P, a coarser mesh of k-points may change the gradient by up to a quarter, or by 0.04 × 10²¹ V/m² where it is small."]}, "run_times": {"this_property": ["Our DFT code, r²SCAN single point with electric field gradients (3 atoms, 27,900 k-points): 19 s on 16 vCPUs (AMD EPYC).", "Our DFT code, r²SCAN single point with electric field gradients (3 atoms, 11,132 k-points): 22 s on 4 vCPUs (AMD EPYC).", "Together these used 6.5 vCPU-minutes."]}}